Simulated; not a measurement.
{"formula": "Ga2S3", "space_group": "R-3m", "property": "relaxed structure and formation energy", "method": {"name": "r²SCAN+rVV10", "program": "dft", "known_error": "On layered crystals in our tests, it missed measured formation enthalpies by 0.08 eV per atom and volumes by 1.9% on average. Its competing phases and elements may have used any of our builds. Put on one zero, their energies agreed within 0.13 meV per atom in nine of ten, but about one magnetic run in fifty ended in another state."}, "notes": ["A learned potential took the relaxation's first steps, and DFT finished it. No distortion of lower symmetry was looked for, except any that an order of spins or orbitals brings, so the crystal may be unstable against one.", "The hull is built from a list of measured and predicted phases of these elements, in the same method. Most of those were relaxed by a learned potential and then loosely by DFT, which in a few left the potential's cell as it was.", "A label such as S1 counts that element's sites, in the structure's order.", "The formation energy is relative to α-Ga and orthorhombic S₈."], "caution": "Some of these results are doubtful; see the notes after them.", "structure": {"cell": {"a": 3.527, "c": 26.258}, "sites": [["Ga", "6c", 0, 0, 0.3979], ["S", "3a", 0, 0, 0], ["S", "6c", 0, 0, 0.2256]], "relaxed_in": "r²SCAN+rVV10", "before_relaxation": {"source": "a calculated one from the Materials Cloud three-dimensional crystals database, as copied in the data set Massive Atomic Diversity", "space_group": "R-3m", "cell": {"a": 3.519, "c": 26.088}, "sites": [["Ga", "6c", 0, 0, 0.3977], ["S", "3a", 0, 0, 0], ["S", "6c", 0, 0, 0.225]]}}, "values": {"formation_energy_eV_per_atom": -0.671, "energy_above_hull_meV_per_atom": 144, "cohesive_energy_eV_per_atom": 3.73, "band_gap_eV": 0.51, "gap_is_direct": false, "least_direct_gap_eV": 0.95, "density_g_per_cm3": 4.15, "volume_Å3_per_atom": 18.86, "magnetic_order": "none", "dimensions_of_bonding": 2, "is_polar": false, "nearest_neighbours_Å": {"Ga–S": 2.33}, "neighbours": {"Ga": "6 S (3 at 2.33 and 3 at 2.65 Å)", "S1": "6 Ga at 2.65 Å", "S2": "3 Ga at 2.33 Å"}, "shortest_distances_of_other_pairs_Å": {"Ga–Ga": 3.53}, "lowest_mixture_of_other_formulas": [{"formula": "Ga7S10", "space_group": "R32", "share_of_atoms": 0.971, "formation_energy_eV_per_atom": -0.803, "structure_is_by_analogy": true}, {"formula": "S", "share_of_atoms": 0.029}], "energy_above_that_mixture_meV_per_atom": 109}, "measured": ["Measured on Ga2S3 (Cc): band gap 2.8 eV.", "Measured on Ga2S3 (Cc): band gap 3.2 eV.", "Measured on Ga2S3 (α): band gap 3.42 eV (77 K, transmission and reflectivity).", "Measured on Ga2S3 (Cc): cohesive energy 3.92 eV per atom (heats of formation).", "Measured on Ga2S3 (α): density 3.65 g/cm³.", "Measured on Ga2S3 (monoclinic, wurtzite superstructure, Cc): density 3.77 g/cm³.", "Measured on Ga2S3 (Cc): formation enthalpy -122.8 kcal/mol (298 K).", "Measured on Ga2S3 (Cc): formation enthalpy -122.8 kcal/mol, or -1.065 eV/atom (298 K).", "Measured on Ga2S3 (Cc): formation enthalpy -516 kJ/mol (298 K, thermochemical tables).", "Measured on Ga2S3 (α): optical gap 3.42 eV (77 K).", "Measured on Ga2S3 (α, monoclinic, Cc): optical gap 3.44 eV.", "Measured on Ga2S3 (Cc): volume 21.34 Å³/atom (294 K, diffraction)."], "notes_on_the_results": {"notes": ["With a gap as narrow as this crystal's, r²SCAN+rVV10 can put the wrong valley lowest, as it does in Ge.", "Through its 6 S, Ga shares edges with 9 Ga, and corners with 3 Ga (Ga–S–Ga 180°).", "The strongest bonds, judged by their lengths, form layers, and the shortest contact between those is S–S at 3.70 Å.", "The crystal lies 144 meV per atom above another structure of this formula, a measured one (COD 8101056) in space group Cc. That structure has a formation energy of −0.816 eV per atom and 21.5 Å³ per atom, and is listed with 10 atoms in its primitive cell. On its own mesh of k-points, that structure's gap is 2.3 eV in r²SCAN+rVV10.", "No moments survive from a start with parallel spins.", "The band gap is indirect, from a point near k = (0.09, 0.09, 0) to the zone-boundary point k = (0.5, 0, 0.5). The least direct gap lies at the zone-boundary point k = (0.5, 0, 0.5). Here k is in the reciprocal axes of the conventional cell.", "At its size, the gap in r²SCAN+rVV10 is typically 20 to 40% too narrow, by our tests, and can be under half the real one."]}, "run_times": {"relaxation_and_ground_state": ["r²SCAN+rVV10 single point (5 atoms, 100 k-points, spin-polarised): 6 s on 4 vCPUs (Intel Xeon 6975P-C).", "r²SCAN+rVV10 relaxation, 2 runs (5 atoms): 8 s (256 k-points, 7 steps) and 11 s (512 k-points, 3 steps) on 4 vCPUs (Intel Xeon).", "r²SCAN+rVV10 single point with band energies, 2 runs (5 atoms, 338 k-points): 4 s (bands at 144 k-points) and 6 s (bands at 44 k-points) on 4 vCPUs.", "Together these used 2.3 vCPU-minutes."]}}